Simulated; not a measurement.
{"material": "SrAu3Ge", "space_group": "P4/nmm (129)", "method": "Plane-wave PAW DFT in our DFT code, on a perfect, fully ordered crystal, which may really be disordered, or stable only at another pressure or temperature. The main method, r²SCAN, relaxed it at 0 K within its space group, and searched its primitive cell for a lower electronic or magnetic state. Its Fermi surface is in r²SCAN, PBEsol, LAK (the meta-GGA of Lebeda, Aschebrock and Kümmel), HSE06 and r²SCAN with spin–orbit coupling, all from that structure and any moments, with no further search. Spin–orbit coupling is left out unless it's named. The interpolated bands were cut into sheets at a row of energies, for a thermal mean at 295 K, and Chambers's formula was summed over the electrons' semiclassical orbits on them, without magnetic breakdown. Except in any section on phonons, the scattering isn't calculated. Every state is assumed to have either the same mean free path λ or the same relaxation time, whose size then cancels from the weak-field Hall coefficient. In r²SCAN, PBEsol, LAK, HSE06 and r²SCAN with spin–orbit coupling the sheets are the program's coarser ones, since the run with the usual ones failed. The Hall tensors for assumed scattering in r²SCAN, PBEsol, LAK, HSE06 and r²SCAN with spin–orbit coupling, at 295 K, and any bands' parts of them, come instead from further runs, in which our own code summed the weak-field limit of Chambers's formula over the sheets' triangles, with no orbits. Those sheets were cut at the usual accuracy, though in PBEsol, LAK, HSE06 and r²SCAN with spin–orbit coupling without the program's optional refinement.", "definitions": "The Hall tensor R is that of E = (R B) × J, and is negative for electrons. Its mean is a third of its trace. The Hall density is 1/|eR|, from that mean, and counts the carriers only for a single round pocket. ρλ is the resistivity times an equal path, and its mean is that of the mean conductivity. The Hall mobility is the size of the mean R over the mean resistivity, so in an anisotropic metal it mixes directions. It's left out where the anisotropy is extreme, or puts it above the mobility for every choice of axes. The ballistic conductance is per area of the named plane. x lies along a, y in the plane of a and b, and z at right angles to both.", "tests": "Our tests, as shares of a Hall tensor's largest component (or of 0.5e-10 m³/C, if that is more), for assumed scattering: in the main method, finer meshes and sheets moved about 4,000 metals' tensors at 0 K by a median 0.3%, about one in 100 by over 10%, and the worst by 56%. Our own sum over the triangles stands in for the orbits where the usual sheets failed, where ρλ differs over tenfold between directions, or where the tensors at 0 and 295 K lie very far apart. In PBEsol, VASP with BoltzTraP2 repeated 131 cells of up to 8 atoms within a median 2.5% for equal paths and 5% for equal times, though a tenth were over about 20% off, and the worst 73%. The finer settings moved the mean transverse magnetoresistance at 100 T nm by a median 0.3% of itself and up to 20%, where it's over 0.001%. HSE06's k-mesh is twice as coarse as the others', and neither it nor the phonons' meshes were tested.", "lab_check": "Our Hall coefficients missed their lab check, which was fixed beforehand for equal paths. In 15 nonmagnetic compounds at room temperature, two of them silicides and none an aluminide, the main method's differed from the measured ones by a median 59%, with one sign wrong, and 5 of 14 elements' signs were wrong too. For equal times the compounds' differed by 57%, with no sign wrong. With the phonons' own scattering they differed by 39%, with no sign wrong, in the 14 that gave a value. Most of the measurements are of films or were read off figures, and three doubtful ones were left out. Other studies of three of our worst misses, which we looked for only afterwards, differ from those used by up to tenfold and lie nearer to ours, so these figures may overstate our errors up to twofold.", "doubts": ["Some of these results are doubtful; see the notes after them."], "with_the_phonons'_scattering": "Its phonons weren't calculated, so its stability is unchecked too.", "Hall_coefficient_at_295_K_for_assumed_scattering_1e-10_m3_C": {"r²SCAN": {"equal_mean_free_paths": {"field along a": -3.52, "field along c": -1.99, "mean": -3.01}, "equal_relaxation_times": {"field along a": -1.85, "field along c": -2.1, "mean": -1.93}}, "PBEsol": {"equal_mean_free_paths": {"field along a": -3.28, "field along c": -1.99, "mean": -2.85}, "equal_relaxation_times": {"field along a": -1.85, "field along c": -2.29, "mean": -1.99}}, "LAK": {"equal_mean_free_paths": {"field along a": -4.06, "field along c": -1.26, "mean": -3.13}, "equal_relaxation_times": {"field along a": -1.93, "field along c": -1.72, "mean": -1.86}}, "HSE06": {"equal_mean_free_paths": {"field along a": -3.82, "field along c": -2.08, "mean": -3.24}, "equal_relaxation_times": {"field along a": -2.13, "field along c": -2.37, "mean": -2.21}}, "r²SCAN with spin–orbit coupling": {"equal_mean_free_paths": {"field along a": -2.83, "field along c": 1.04, "mean": -1.54}, "equal_relaxation_times": {"field along a": -1.66, "field along c": 0.079, "mean": -1.08}}}, "its_mean_for_equal_paths": {"sign": "All 5 methods with a value have it negative, though they share that assumption.", "range_across_methods_1e-10_m3_C": 1.7, "as_percent_of_their_mean_size": 62.0}, "from_that_mean": {"r²SCAN": {"sign": "as of electrons", "Hall_density_1e22_per_cm3": 2.07, "Hall_density_per_atom": 0.458, "Hall_mobility_for_each_nm_of_path_cm2_V_s": 2.11}, "PBEsol": {"sign": "as of electrons", "Hall_density_1e22_per_cm3": 2.19, "Hall_density_per_atom": 0.485, "Hall_mobility_for_each_nm_of_path_cm2_V_s": 2.05}, "LAK": {"sign": "as of electrons", "Hall_density_1e22_per_cm3": 2.0, "Hall_density_per_atom": 0.441, "Hall_mobility_for_each_nm_of_path_cm2_V_s": 2.13}, "HSE06": {"sign": "as of electrons", "Hall_density_1e22_per_cm3": 1.93, "Hall_density_per_atom": 0.426, "Hall_mobility_for_each_nm_of_path_cm2_V_s": 2.3}, "r²SCAN with spin–orbit coupling": {"sign": "as of electrons", "Hall_density_1e22_per_cm3": 4.05, "Hall_density_per_atom": 0.896, "Hall_mobility_for_each_nm_of_path_cm2_V_s": 0.983}}, "by_band_in_r²SCAN_for_equal_paths": {"about": "The bands near the Fermi level, upwards in energy, but for those with next to no part. Two that a screw axis sticks together on a face of the zone count as one.", "bands": [{"percent_of_the_conductivity": 99.8, "part_of_the_mean_Hall_coefficient_1e-10_m3_C": -2.87}, {"percent_of_the_conductivity": 0.2, "part_of_the_mean_Hall_coefficient_1e-10_m3_C": -0.139}]}, "magnetoresistance": {"about": "The rise of the resistivity in a field, in % and to no finer than 0.001, for equal paths. It depends only on the field times the path. A mean is over fields and currents along x, y and z. These values have no lab check.", "transverse_mean": {"r²SCAN": {"100 T nm": 2.2, "1000 T nm": 54.0}, "PBEsol": {"100 T nm": 2.3, "1000 T nm": 55.0}, "LAK": {"100 T nm": 2.2, "1000 T nm": 53.0}, "HSE06": {"100 T nm": 2.1, "1000 T nm": 51.0}, "r²SCAN with spin–orbit coupling": {"100 T nm": 2.6, "1000 T nm": 75.0}}, "longitudinal_mean": {"r²SCAN": {"100 T nm": 1.0, "1000 T nm": 22.0}, "PBEsol": {"100 T nm": 1.1, "1000 T nm": 23.0}, "LAK": {"100 T nm": 1.1, "1000 T nm": 22.0}, "HSE06": {"100 T nm": 0.99, "1000 T nm": 22.0}, "r²SCAN with spin–orbit coupling": {"100 T nm": 0.94, "1000 T nm": 20.0}}, "in_r²SCAN_at_100_T_nm": {"field along x": {"current along x": 1.3, "current along y": 1.9, "current along z": 1.4}, "field along y": {"current along x": 1.9, "current along y": 1.3, "current along z": 1.4}, "field along z": {"current along x": 3.3, "current along y": 3.3, "current along z": 0.4}}}, "Fermi_surface": {"r²SCAN": {"rho_lambda_1e-16_ohm_m2": {"along a": 16.1, "along c": 11.6, "mean": 14.3}, "mean_speed_1e5_m_s": 7.95, "ballistic_conductance_1e15_S_m2": {"(001)": 0.557, "(100)": 0.494, "(110)": 0.428, "(101)": 0.574, "(111)": 0.537}}, "PBEsol": {"rho_lambda_1e-16_ohm_m2": {"along a": 15.4, "along c": 11.6, "mean": 13.9}, "mean_speed_1e5_m_s": 7.78, "ballistic_conductance_1e15_S_m2": {"(001)": 0.562, "(100)": 0.515, "(110)": 0.443, "(101)": 0.586, "(111)": 0.549}}, "LAK": {"rho_lambda_1e-16_ohm_m2": {"along a": 16.9, "along c": 11.7, "mean": 14.7}, "mean_speed_1e5_m_s": 7.7, "ballistic_conductance_1e15_S_m2": {"(001)": 0.549, "(100)": 0.472, "(110)": 0.413, "(101)": 0.56, "(111)": 0.522}}, "HSE06": {"rho_lambda_1e-16_ohm_m2": {"along a": 16.2, "along c": 11.2, "mean": 14.1}, "mean_speed_1e5_m_s": 8.88, "ballistic_conductance_1e15_S_m2": {"(001)": 0.57, "(100)": 0.495, "(110)": 0.424, "(101)": 0.585, "(111)": 0.546}}, "r²SCAN with spin–orbit coupling": {"rho_lambda_1e-16_ohm_m2": {"along a": 17.7, "along c": 12.8, "mean": 15.7}, "mean_speed_1e5_m_s": 7.36, "ballistic_conductance_1e15_S_m2": {"(001)": 0.503, "(100)": 0.442, "(110)": 0.399, "(101)": 0.521, "(111)": 0.491}}}, "at_0_K": {"Hall_coefficient_1e-10_m3_C": {"r²SCAN": {"equal_mean_free_paths": {"field along a": -2.84, "field along c": -2.13, "mean": -2.6}, "equal_relaxation_times": {"field along a": -1.65, "field along c": -2.09, "mean": -1.8}}}, "largest_change_of_a_component_with_finer_meshes_and_sheets_in_r²SCAN": {"equal_mean_free_paths": {"1e-10_m3_C": 0.003, "percent_of_the_largest_component": 0.1}, "equal_relaxation_times": {"1e-10_m3_C": 0.006, "percent_of_the_largest_component": 0.3}}}, "copper_calculated_likewise": {"Hall_coefficient_at_295_K_1e-10_m3_C": {"with_the_phonons'_scattering": {"r²SCAN": -0.399, "PBEsol": -0.389, "RPBE": -0.477}, "equal_mean_free_paths": {"r²SCAN": -0.357, "PBEsol": -0.358, "LAK": -0.35, "HSE06": -0.375}, "equal_relaxation_times": {"r²SCAN": -0.452, "PBEsol": -0.453, "LAK": -0.444, "HSE06": -0.472}}, "transverse_magnetoresistance_at_100_T_nm_percent": {"r²SCAN": 0.027, "PBEsol": 0.027, "LAK": 0.027, "HSE06": 0.028}}, "structure_in_r²SCAN": {"conventional_cell": {"lengths_A": [6.3077, 6.3077, 5.5595], "angles_deg": [90.0, 90.0, 90.0]}, "primitive_vectors_A": [[6.3077, 0.0, 0.0], [0.0, 6.3077, 0.0], [0.0, 0.0, 5.5595]], "fractional_sites": [["Sr", 0.0, 0.0, 0.0], ["Sr", 0.5, 0.5, 0.0], ["Au", 0.5, 0.0, 0.1756], ["Au", 0.0, 0.5, 0.8244], ["Au", 0.25, 0.75, 0.5], ["Au", 0.75, 0.25, 0.5], ["Au", 0.75, 0.75, 0.5], ["Au", 0.25, 0.25, 0.5], ["Ge", 0.5, 0.0, 0.7312], ["Ge", 0.0, 0.5, 0.2688]]}, "notes_on_the_results": {"doubts": ["In HSE06 the program warned of a possible lower state, with a gap or unpaired spins, though true metals can get that warning too. None was searched for."]}, "run_times": ["r²SCAN relaxation of the crystal, with a search for lower electronic states, in our DFT code (10 atoms): 129 s on 32 vCPUs (Intel Xeon).", "r²SCAN Fermi sheets at 295 K, with their orbits in a magnetic field, in our DFT code, in which at least one calculation stopped for want of memory: 46 s on 16 vCPUs (AMD EPYC).", "r²SCAN Fermi sheets at 295 K, with their orbits in a magnetic field, in our DFT code (10 atoms): 97 s on 16 vCPUs (Intel Xeon).", "r²SCAN Fermi sheets at 0 K, with their orbits in a magnetic field, in our DFT code, 2 runs (10 atoms): 34 to 72 s each on 16 vCPUs (Intel Xeon).", "PBEsol Fermi sheets at 295 K, with their orbits in a magnetic field, in our DFT code, in which at least one calculation stopped for want of memory: 112 s on 16 vCPUs (Intel Xeon).", "PBEsol Fermi sheets at 295 K, with their orbits in a magnetic field, in our DFT code (10 atoms): 133 s on 16 vCPUs (Intel Xeon).", "LAK Fermi sheets at 295 K, with their orbits in a magnetic field, in our DFT code, in which at least one calculation stopped for want of memory: 64 s on 16 vCPUs (AMD EPYC).", "LAK Fermi sheets at 295 K, with their orbits in a magnetic field, in our DFT code (10 atoms): 89 s on 16 vCPUs (AMD EPYC).", "HSE06 Fermi sheets at 295 K, with their orbits in a magnetic field, in our DFT code, in which at least one calculation stopped for want of memory: 105 s on 16 vCPUs (Intel Xeon).", "HSE06 Fermi sheets at 295 K, with their orbits in a magnetic field, in our DFT code (10 atoms): 260 s on 16 vCPUs (Intel Xeon).", "r²SCAN with spin–orbit coupling Fermi sheets at 295 K, with their orbits in a magnetic field, in our DFT code, in which at least one calculation stopped for want of memory: 242 s on 16 vCPUs (Intel Xeon).", "r²SCAN with spin–orbit coupling Fermi sheets at 295 K, with their orbits in a magnetic field, in our DFT code (10 atoms): 88 s on 16 vCPUs (Intel Xeon).", "r²SCAN Fermi sheets at 295 K, for the sum over their triangles, in our DFT code (10 atoms): 208 s on 16 vCPUs (AMD EPYC).", "PBEsol Fermi sheets at 295 K, for the sum over their triangles, in our DFT code (10 atoms): 96 s on 16 vCPUs (AMD EPYC).", "LAK Fermi sheets at 295 K, for the sum over their triangles, in our DFT code (10 atoms): 103 s on 16 vCPUs (AMD EPYC).", "HSE06 Fermi sheets at 295 K, for the sum over their triangles, in our DFT code (10 atoms): 105 s on 16 vCPUs (AMD EPYC).", "r²SCAN with spin–orbit coupling Fermi sheets at 295 K, for the sum over their triangles, in our DFT code (10 atoms): 115 s on 16 vCPUs (AMD EPYC)."]}